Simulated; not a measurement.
{"formula": "ZnInGaO4", "space_group": "R3m", "property": "a dopant's or impurity's charge states, levels and formation energy", "of": {"defect": "Hf on Ga's site"}, "series": ["Guests on Ga's site in ZnInGaO4 (R3m)", "Hf on Ga's site in different crystals"], "results": {"r²SCAN": {"method": {"name": "r²SCAN supercell at one k-point, searched from several starting structures in PBEsol, corrected for its size, and set against HSE06's band edges, with the energies of the states that are stable or nearly so from a larger supercell of 175 atoms", "program": "VASP 6.6.1 for the supercells and the alignment of the band edges, and our DFT code for the host's permittivities, gap in HSE06 and competing phases, with our own scripts for the search, the relaxations and the size correction", "known_error": "As it's run here, against 33 measured levels of 4d and 5d metals on a site (21 in Si or Ge), this method was 0.18 eV off on average, or 14% of the gap (35% at worst), and mostly too high, where guessing mid-gap is 26% off. Any that it didn't find in the gap (5) count as at its edge. That passed our mark. As it's run here, 16 levels of single donors were 0.12 eV from measured ones on average, or 39% of their mean depth. It gave no value for 4 more, which may be the harder ones. The tests of the method as it's run here weren't blind: the calculation, and our rules for which values count, were refined after results on those cases had been seen, though nothing was fitted to them. With earlier builds and no larger supercell, a blind test missed our pass mark on 20 donors, whose depths were 0.15 eV from measured ones on average (75% of the mean depth). Formation energies were checked only for 8 interstitial 3d metals in Si, and were 0.43 eV (16%) from measured ones on average, and mostly too low.", "formation_energies": "They are VASP's, all raised by 0.21 eV, which is our DFT code's difference from it on single points at a charge of +1, each with its own elements. That is because VASP's PAW files here are lighter."}, "values": {"host_band_gap_in_HSE06_eV": 3.03, "stable_charges": [1, 0], "further_charges_may_be_stable": true, "transition_levels": [{"charges": "+1/0", "rests_on": "a hydrogen-like model with r²SCAN's band mass", "above_valence_band_eV": 3.0, "below_conduction_band_eV": 0.03, "kind": "shallow donor"}], "formation_energy_with_fermi_level_at_valence_band_top_eV": {"+1": -1.93, "0": 1.07}, "formation_energy_with_fermi_level_in_mid_gap_eV": -0.42, "growth_for_these_energies": {"favours_the_defect": "most", "chemical_potentials_from_elements_at_0_K_eV": {"Hf": -5.26, "Ga": -0.8}, "in_equilibrium_with": ["the phases into which the crystal would decompose, in its place", "solid InO from Alexandria", "solid ZnO from the Materials Project", "solid In₂O₃ from the Materials Project", "solid ZnGa₂O₄ from the Materials Project", "solid HfO₂ from the Materials Project"]}}, "bader_charges": {"method": "Bader's partition of r²SCAN's density in our DFT code, on VASP's structures and spins, in units of e. They are usually much smaller than formal charges.", "by_the_cell's_charge": {"+1": {"guest": 2.64, "atom_that_it_replaces": 1.99, "nearest_neighbours": [{"element": "O", "count": 5, "mean_charge": -1.34, "in_the_perfect_crystal": -1.33}]}}}, "second_code": {"method": "Our DFT code repeated the stable states in r²SCAN as single points on VASP's structures and spins, with its own PAW files and its own energies of the elements. It then searched each for a lower electronic state, with the spin free and the atoms held. The structures, the band edges, any change in a larger supercell and any hydrogen-like estimate are taken from the first calculation, so those aren't checked.", "formation_energy_from_the_elements_in_mid_gap": {"VASP_eV": -5.09, "dft_eV": -4.88, "difference_as_percent": 4.2}, "search_by_charge": {"+1": "It found no state more than 0.05 eV lower."}}}, "HSE06": {"method": {"name": "HSE06 supercell at one k-point, with the atoms relaxed from where r²SCAN left them after a search in PBEsol, and corrected for its size, with r²SCAN's changes of energy in a larger supercell of 175 atoms", "program": "Our DFT code, after the semilocal runs in VASP 6.6.1, with our own scripts for the search, the relaxations and the size correction", "known_error": "As it's run here, against 33 measured levels of 4d and 5d metals on a site (21 in Si or Ge), this method was 0.12 eV off on average, or 10% of the gap (32% at worst), and mostly too high, where guessing mid-gap is 26% off. Any that it didn't find in the gap (6) count as at its edge. That passed our mark. As it's run here, 19 levels of single donors were 0.10 eV from measured ones on average, or 32% of their mean depth. It gave no value for 1 more, which may be the harder ones. The tests of the method as it's run here weren't blind: the calculation, and our rules for which values count, were refined after results on those cases had been seen, though nothing was fitted to them. With an earlier build of VASP, no larger supercell and the atoms held, a blind test missed our pass mark on 20 donors, whose depths were 0.13 eV from measured ones on average (59% of the mean depth)."}, "values": {"host_band_gap_eV": 3.06, "stable_charges": [1, 0], "further_charges_may_be_stable": true, "transition_levels": [{"charges": "+1/0", "rests_on": "a hydrogen-like model with r²SCAN's band mass", "above_valence_band_eV": 3.03, "below_conduction_band_eV": 0.03, "kind": "shallow donor"}]}}, "DD-RSH-CAM": {"method": {"name": "DD-RSH-CAM supercell at one k-point, with the atoms relaxed from where r²SCAN left them after a search in PBEsol, and corrected for its size, with r²SCAN's changes of energy in a larger supercell of 175 atoms", "program": "Our DFT code, after the semilocal runs in VASP 6.6.1, with our own scripts for the search, the relaxations and the size correction", "known_error": "As it's run here, against 31 measured levels of 4d and 5d metals on a site (21 in Si or Ge), this method was 0.17 eV off on average, or 13% of the gap (32% at worst), and mostly too high, where guessing mid-gap is 25% off. Any that it didn't find in the gap (6) count as at its edge. That passed our mark. It gave no value for 2 more. As it's run here, 20 levels of single donors were 0.15 eV from measured ones on average, or 50% of their mean depth, and mostly too deep. The tests of the method as it's run here weren't blind: the calculation, and our rules for which values count, were refined after results on those cases had been seen, though nothing was fitted to them. With an earlier build of VASP, no larger supercell and the atoms held, a blind test missed our pass mark on 17 donors, whose depths were 0.19 eV from measured ones on average (79% of the mean depth)."}, "values": {"host_band_gap_eV": 4.49, "stable_charges": [1, 0], "further_charges_may_be_stable": true, "transition_levels": [{"charges": "+1/0", "rests_on": "a hydrogen-like model with r²SCAN's band mass", "above_valence_band_eV": 4.46, "below_conduction_band_eV": 0.03, "kind": "shallow donor"}]}}}, "agreement": "The functionals r²SCAN, HSE06 and DD-RSH-CAM agree that this defect can turn positive (a donor level), and that it is stable at a charge of +1 and 0. A level counts here however deep it is, and needn't dope the crystal. Further charges may be stable in each. The one level that can be compared is (+1/0): r²SCAN, HSE06 and DD-RSH-CAM make it shallow by the same hydrogen-like model, and differ by under 1% of the gap. These results aren't independent: the hybrids start from r²SCAN's structures and spins, or from each other's, and try no other charge, and r²SCAN takes HSE06's band edges.", "formation_energy_from_the_elements_in_mid_gap": {"about": "The guest comes from its element at 0 K, and any atom that it replaces returns to its own, so no compound limits their chemical potentials. The Fermi level is in the middle of HSE06's gap, and each method has its own lowest charge there. The elements have r²SCAN's structures and magnetic orders in each method, but for weak moments and moves worth under 0.05 eV, and any change that r²SCAN found in a larger supercell is added in each. Unless it's noted otherwise, the r²SCAN and rev-vdW-DF2 values are VASP's, shifted by our DFT code's difference from it on single points in r²SCAN. The HSE06 value comes from the same code and supercells as its levels, with no dispersion forces. The rev-vdW-DF2 value comes from single points in VASP on r²SCAN's structures and spins, at each charge within 0.5 eV of the lowest in r²SCAN. HSE06's and rev-vdW-DF2's formation energies haven't been checked against measurements. HSE06's value rests on elemental Hf, and a hybrid is poorly suited to a metal with partly filled d bands. The shift of VASP's values is 0.21 eV upwards.", "r²SCAN": {"program": "VASP, shifted towards our DFT code", "charge": 1, "energy_eV": -4.88}, "HSE06": {"program": "our DFT code", "charge": 1, "energy_eV": -4.81, "by_charge_with_fermi_level_at_valence_band_top_eV": {"+1": -6.34}}, "rev-vdW-DF2": {"program": "VASP, shifted towards our DFT code", "charge": 1, "energy_eV": -4.55}, "agreement": {"on_the_sign": "they agree", "spread_eV": 0.33, "spread_as_percent_of_the_mean_size": 7}}, "explaining_quantities": {"about": "These are for the first supercell, and the charges that came out stable, except those whose energy is only an estimate. Each functional relaxes from the last one's structure, and stops once it's predicted to gain under 8 meV more (16 in r²SCAN, after its first step), so distances may be a few hundredths of an Å off its own minimum, or still the last one's. One k-point can split bonds that should be equal, by as much as 6% for a soft centre in a narrow gap, and so a splitting of that size doesn't show a real distortion. A guest's move off its site may be false too. Orbitals are Kohn–Sham ones at the supercell's one k-point, which misses the band edges, and count from that functional's own valence-band top with no correction for the cell's charge, so they aren't transition levels. The nearest atoms needn't all be bonded.", "host_band_edges_on_r²SCAN's_structure_with_the_mean_potentials_aligned": {"r²SCAN": {"valence_band_top_eV": 0.0, "conduction_band_bottom_eV": 1.76}, "HSE06": {"valence_band_top_eV": -0.96, "conduction_band_bottom_eV": 2.07}}, "host_static_permittivity_in_r²SCAN_principal_values": [9.4, 9.4, 13.0], "r²SCAN": {"moments_and_shares": "within VASP's atomic spheres", "nearest_atoms_of_the_replaced_atom_Å": {"O": [1.91, 1.91, 1.91, 1.95, 1.97]}, "by_charge": {"+1": {"nearest_atoms_Å": {"O": [1.97, 1.98, 1.98, 2.05, 2.06]}, "guest_off_its_site_Å": 0.01, "largest_move_of_a_host_atom_Å": 0.1, "the_cell's_moment_μB": 0, "highest_filled_orbital": {"eV": -0.19, "percent_on_the_guest": 0}, "lowest_empty_orbital": {"eV": 2.75, "percent_on_the_guest": 1}}}}, "HSE06": {"moments_and_shares": "Hirshfeld's and Voronoi's, in our DFT code", "nearest_atoms_of_the_replaced_atom_Å": {"O": [1.91, 1.91, 1.91, 1.95, 1.97]}, "by_charge": {"+1": {"nearest_atoms_Å": {"O": [1.97, 1.98, 1.98, 2.05, 2.06]}, "guest_off_its_site_Å": 0.02, "largest_move_of_a_host_atom_Å": 0.11, "the_cell's_moment_μB": 0, "highest_filled_orbital": {"eV": -0.18, "percent_on_the_guest": 0}, "lowest_empty_orbital": {"eV": 4.06, "percent_on_the_guest": 1}}}}, "DD-RSH-CAM": {"moments_and_shares": "Hirshfeld's and Voronoi's, in our DFT code", "nearest_atoms_of_the_replaced_atom_Å": {"O": [1.91, 1.91, 1.91, 1.95, 1.96]}, "by_charge": {"+1": {"nearest_atoms_Å": {"O": [1.97, 1.97, 1.97, 2.04, 2.05]}, "guest_off_its_site_Å": 0.01, "largest_move_of_a_host_atom_Å": 0.1, "the_cell's_moment_μB": 0, "highest_filled_orbital": {"eV": -0.13, "percent_on_the_guest": 0}, "lowest_empty_orbital": {"eV": 5.54, "percent_on_the_guest": 1}}}}}, "structure": {"host": {"relaxed_in": "r²SCAN", "relaxed_by": "our DFT code", "cell": {"a": 3.311, "c": 25.765}, "sites": [["Zn", "3a", 0, 0, 0], ["In", "3a", 0, 0, 0.2157], ["Ga", "3a", 0, 0, 0.4317], ["O", "3a", 0, 0, 0.0977], ["O", "3a", 0, 0, 0.3553], ["O", "3a", 0, 0, 0.5074], ["O", "3a", 0, 0, 0.9235]], "starting_structure": "a calculated one from the Materials Project"}, "defect_in_r²SCAN": {"supercell_vectors_Å": [[-4.966, -8.601, 0.0], [4.966, -8.601, 0.0], [-1.655, -4.779, 8.588]], "the_16_nearest_atoms_from_the_guest_by_charge_Å": {"+1": [["O", -1.71, 0.99, -0.01], ["O", 1.71, 0.99, 0.0], ["O", 0.0, -1.98, 0.0], ["O", -0.01, 0.0, 2.05], ["O", -0.01, 0.0, -2.06], ["Zn", 1.7, 0.97, -2.57], ["Zn", 0.01, -1.96, -2.57], ["Zn", -1.71, 0.98, -2.59], ["Ga", -1.67, 2.91, 0.02], ["Ga", -3.35, -0.01, 0.02], ["Ga", -1.68, -2.9, 0.02], ["Ga", 1.67, 2.91, 0.02], ["Ga", 1.69, -2.9, 0.02], ["Ga", 3.36, -0.01, 0.02], ["In", 0.0, -1.93, 3.1], ["In", 1.67, 0.96, 3.1]]}}}, "notes": {"on all the methods": ["Charges from +1 to −1 were calculated, in a supercell of 63 atoms whose images lie 9.9 Å apart. There, at one mean-value k-point, away from Γ, VASP relaxed 15 defect structures with PBEsol, and then, with r²SCAN, the best at each charge that the defect held. A relaxation stops, often at its first step in the second functional, once it is predicted to gain under 4 meV more in the first or 8 meV in the second (16 after its first step), and that gain is counted. One that runs out of steps may have up to 50 meV left. The size correction (after Kumagai and Oba) uses a static permittivity of 9.4 to 13.0 by axis. Of the structures in PBEsol, 4 began from random distortions, at a charge of +1. Where PBEsol left other forms near the best there, the lowest few were relaxed in r²SCAN too. That stage found no clearly lower state that is counted.", "Only the nearest neighbours are listed, so longer bonds may be left out.", "Every value leaves out spin–orbit coupling, which in r²SCAN narrows the host's gap by 0.02 eV (1%). It is strong in the 5d shell of Hf, so any level or spin that involves that shell is less sure.", "The host was relaxed with its symmetry kept. On a coarser k-mesh that both codes took, VASP's gap with the supercell's PAW files differs from our DFT code's in HSE06 by −0.051 eV (−1.7%), and in DD-RSH-CAM by −0.065 eV (−1.5%). The conduction-band bottom is set by our DFT code's gap, so depths below it from VASP's cells would change by as much against VASP's own.", "DD-RSH-CAM's share of exact exchange comes from the electronic permittivity in r²SCAN, and wasn't made self-consistent. Fitted to the screening in the random-phase approximation on r²SCAN's bands, its inverse range is 1.45 Å⁻¹.", "The search can still miss a lower structure. In 91 settled defects of a random sample, twelve further random starting structures at each charge that they held lowered the least energy at some Fermi level by over 0.1 eV in 11, in r²SCAN's first supercell. The median of those falls was 0.4 eV (17% of the gap), and the largest 1.9 eV. Counting unstable charges too, 27 of 424 states fell by over 0.1 eV. This record's values include no such further random structures.", "To scale any error here, 0.1 eV is 3.3% of this crystal's gap in HSE06. The tests and other runs of ours that the methods' notes cite mostly used earlier builds of the programs."], "on r²SCAN": ["Aligned by the mean electrostatic potential, HSE06's valence-band top lies 0.96 eV below r²SCAN's, and its conduction-band bottom 0.32 eV above r²SCAN's, whose gap is 1.76 eV with the supercell's settings. Unless it is said below, a deep level stays put while those edges move, so its depth changes by that edge's shift.", "With r²SCAN, VASP also relaxed the states that are stable or nearly so in a larger supercell, of 175 atoms whose images lie 12.8 Å apart, and corrected them likewise. That changed their energies by −0.03 eV at +1. The results include those changes, while the structures are the first cell's. Any other charge takes the change of the nearest one that was repeated. Counting from the valence-band top, the first cell alone gave (+1/0) shallow, about 0.029 eV from the conduction-band bottom by a hydrogen-like model.", "The level (+1/0) is shallow: no deeper state of its electron was found by a search that began in PBEsol, and a hydrogen-like model with a calculated band mass of 0.23 free-electron masses binds it by roughly 0.029 eV.", "At a charge of +1, it has 5 O at 1.97 to 2.06 Å, where Ga had 5 O at 1.91 to 1.97 Å.", "These energies put the crystal 22 meV per atom above its competing phases of other formulas, which is within the functional's error, so it is taken as level with them, which narrows the chemical potentials' range or fixes them.", "Where Hf has a partly filled d or f shell, its levels are less sure, since r²SCAN misplaces such a shell. At a charge of −1 the extra electrons spread widely from each of the search's usual starting structures that settled in PBEsol, whose conduction band lies too low. So four distorted starting structures were relaxed again at a k-point where that band lies 1.12 eV higher. None gave a settled structure with those electrons localised in the gap. A DX centre isn't ruled out.", "O₂ is taken as no richer than at 1000 K and 1 bar, and all else is at 0 K. With the Fermi level less than 1.93 eV above the valence-band top its energy is below zero, so it would form until it had pushed the Fermi level back.", "HSE06 often makes so wide a gap too narrow, by a few tenths of an eV or, in the widest, by over 2 eV, so levels may lie further from one edge or both than is given, and one just inside the true gap may be missed. The edges' error also passes into the formation energies of charged states, and of those with a shallow or localised carrier.", "The chemical potentials rest on energies at 0 K in r²SCAN, by our DFT code, of the elements, the host and any competing phases, each relaxed within its symmetry and searched for lower magnetic states in small cells. Those phases were picked from lists of known and predicted crystals by earlier calculations and learned potentials' estimates, so one may have been missed. Unmeasured cells that seem to be only the host with a little of the guest weren't counted.", "The potentials depend on a compound of which our lists have no measured structure. If it isn't really so stable, the defect would usually cost less."], "on HSE06": ["Our DFT code then relaxed the perfect cell and two of the defect's structures in HSE06, on the same lattice. The perfect cell's atoms moved by up to 0.01 Å, which gained 0.02 eV, and the defect's structures were given the same moves beforehand. The valence-band top and the gap of 3.06 eV are HSE06's by our DFT code for the crystal's own cell, whose atoms were relaxed likewise, but on a k-mesh and with its symmetry kept. That widened the gap by 0.03 eV.", "At each structure's end our DFT code searched for a lower electronic state, with the net spin free. The atoms were held in that search, so it can miss a state that is lower only once they have moved. For the states that count it found none more than 0.03 eV lower.", "With r²SCAN, VASP also relaxed the states that are stable or nearly so in a larger supercell, of 175 atoms whose images lie 12.8 Å apart, and corrected them likewise. That changed their energies by −0.03 eV at +1. HSE06 wasn't run in that cell, and its energies at those charges are given the same changes. Any other charge takes the change of the nearest one that was repeated.", "As the Fermi level rises through the gap, the defect's charge goes from +1 to 0. (+1/0) is shallow: no deeper state of its electron was found, and a hydrogen-like model with a calculated band mass of 0.23 free-electron masses binds it by roughly 0.029 eV. No negative state was found to be stable in the gap.", "Counting from the valence-band top, the study from r²SCAN's energies, in HSE06's gap of 3.03 eV on r²SCAN's structure, has (+1/0) shallow, about 0.029 eV from the conduction-band bottom by a hydrogen-like model.", "At a charge of +1, it has 5 O at 1.97 to 2.06 Å, where Ga had 5 O at 1.91 to 1.97 Å.", "In HSE06 some of the charge is in a band at a charge of 0, so that state is left out.", "The defect's own relaxation in HSE06 gained 0.01 eV at +1.", "Where Hf has a partly filled d or f shell, its levels are less sure, since its starting structures and spins come from semilocal functionals, and a hybrid too can misplace such a shell. At a charge of −1 the extra electrons spread widely from each of the search's usual starting structures that settled in PBEsol, whose conduction band lies too low. So four distorted starting structures were relaxed again at a k-point where that band lies 1.12 eV higher. None gave a settled structure with those electrons localised in the gap. A DX centre isn't ruled out.", "These further numbers aren't settled. A state at a charge of 0 isn't counted, since some of the charge is in a band. If it is counted, then by HSE06's own states, at +1 and 0, (+1/0) lies 0.69 eV inside the conduction band. The energy of so spread an electron depends on the cell. At its one k-point, the perfect crystal's lowest empty level lies 0.99 eV above the conduction-band bottom, and the electron gains up to 0.18 eV by exchange with itself.", "A shallow level's depth isn't the hybrid's own, since the model takes the mass and permittivity that the study in r²SCAN used. HSE06 often makes so wide a gap too narrow, by a few tenths of an eV or, in the widest, by over 2 eV, so levels may lie further from one edge or both than is given, and one just inside the true gap may be missed."], "on DD-RSH-CAM": ["Our DFT code then relaxed the perfect cell and two of the defect's structures in DD-RSH-CAM, on the same lattice. The perfect cell's atoms moved by up to 0.02 Å, which gained 0.06 eV, and the defect's structures were given the same moves beforehand. The valence-band top and the gap of 4.49 eV are DD-RSH-CAM's by our DFT code for the crystal's own cell, whose atoms were relaxed likewise, but on a k-mesh and with its symmetry kept. That widened the gap by 0.06 eV. DD-RSH-CAM's share of exact exchange falls from 100% at short range to 24% at long range, which is the inverse of the crystal's electronic permittivity, and is half way between at 0.3 Å.", "At each structure's end our DFT code searched for a lower electronic state, with the net spin free. The atoms were held in that search, so it can miss a state that is lower only once they have moved. For the states that count it found none more than 0.03 eV lower.", "With r²SCAN, VASP also relaxed the states that are stable or nearly so in a larger supercell, of 175 atoms whose images lie 12.8 Å apart, and corrected them likewise. That changed their energies by −0.03 eV at +1. DD-RSH-CAM wasn't run in that cell, and its energies at those charges are given the same changes. Any other charge takes the change of the nearest one that was repeated.", "As the Fermi level rises through the gap, the defect's charge goes from +1 to 0. (+1/0) is shallow: no deeper state of its electron was found, and a hydrogen-like model with a calculated band mass of 0.23 free-electron masses binds it by roughly 0.029 eV. No negative state was found to be stable in the gap.", "Counting from the valence-band top, the study from r²SCAN's energies, in HSE06's gap of 3.0 eV, has (+1/0) shallow, about 0.029 eV from the conduction-band bottom by a hydrogen-like model.", "At a charge of +1, it has 5 O at 1.97 to 2.05 Å, where Ga had 5 O at 1.91 to 1.96 Å.", "In DD-RSH-CAM some of the charge is in a band at a charge of 0, so that state is left out.", "The defect's own relaxation in DD-RSH-CAM gained 0.01 eV at +1.", "Where Hf has a partly filled d or f shell, its levels are less sure, since its starting structures and spins come from semilocal functionals, and a hybrid too can misplace such a shell. At a charge of −1 the extra electrons spread widely from each of the search's usual starting structures that settled in PBEsol, whose conduction band lies too low. So four distorted starting structures were relaxed again at a k-point where that band lies 1.12 eV higher. None gave a settled structure with those electrons localised in the gap. A DX centre isn't ruled out.", "These further numbers aren't settled. A state at a charge of 0 isn't counted, since some of the charge is in a band. If it is counted, then by DD-RSH-CAM's own states, at +1 and 0, (+1/0) lies 0.40 eV inside the conduction band. The energy of so spread an electron depends on the cell. At its one k-point, the perfect crystal's lowest empty level lies 1.03 eV above the conduction-band bottom, and the electron gains up to 0.48 eV by exchange with itself.", "A shallow level's depth isn't the hybrid's own, since the model takes the mass and permittivity that the study in r²SCAN used. In our tests on oxides of Zn, Cd or main-group metals, DD-RSH-CAM's gap was usually wider than the measured one, in nine of them by 0.7 eV on average. So this gap may be too wide, and levels may lie nearer one edge or both than is given."]}, "run_times": ["HSE06 single point, with a search for lower states, in our DFT code (63 atoms): 171 s on 8 vCPUs (AMD EPYC).", "HSE06 relaxation, with a search for lower states, in our DFT code (63 atoms): 124 s on 8 vCPUs (AMD EPYC).", "HSE06 band edges of the host in our DFT code (7 atoms): 11 s on 16 vCPUs (AMD EPYC).", "HSE06 relaxation of the host's own cell in our DFT code (7 atoms): 36 s on 8 vCPUs (AMD EPYC).", "HSE06 band edges of the host in our DFT code (7 atoms): 19 s on 8 vCPUs (AMD EPYC).", "HSE06 relaxation, with a search for lower states, in our DFT code (63 atoms): 14 s on one H200.", "HSE06 relaxation, with a search for lower states, in our DFT code (63 atoms): 20 s on one H100.", "DD-RSH-CAM single point, with a search for lower states, in our DFT code (63 atoms): 296 s on 8 vCPUs (AMD EPYC).", "DD-RSH-CAM relaxation, with a search for lower states, in our DFT code (63 atoms): 214 s on 8 vCPUs (AMD EPYC).", "DD-RSH-CAM band edges of the host in our DFT code (7 atoms): 19 s on 16 vCPUs (AMD EPYC).", "DD-RSH-CAM relaxation of the host's own cell in our DFT code (7 atoms): 60 s on 8 vCPUs (AMD EPYC).", "DD-RSH-CAM band edges of the host in our DFT code (7 atoms): 63 s on 8 vCPUs (Intel Xeon).", "DD-RSH-CAM relaxation, with a search for lower states, in our DFT code (63 atoms): 27 s on one H100.", "DD-RSH-CAM relaxation, with a search for lower states, in our DFT code (63 atoms): 31 s on one H200.", "HSE06 single point of a reference in our DFT code, 2 runs (2 to 4 atoms): 37 to 61 s each on 8 vCPUs (AMD EPYC).", "r²SCAN single point, with a search for lower states, in our DFT code, 2 runs (63 atoms): 30 s each on 8 vCPUs (AMD EPYC).", "r²SCAN single point of a reference in our DFT code, 2 runs (2 to 4 atoms): 4 to 7 s each on 8 vCPUs (AMD EPYC)."]}